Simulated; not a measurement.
{"formula": "Rb2PmDySe4", "space_group": "P2/m", "property": "electric field gradients and quadrupole couplings", "method": {"name": "r²SCAN+rVV10", "program": "our DFT code", "known_error": "In our tests on 74 crystals, 83 quadrupole couplings of various elements lay typically 10% from the measured ones, and within 25% four times in five, though small ones can be far off."}, "notes": ["The gradients are for atoms at rest. Vzz is the tensor's principal value of largest size. A coupling is the size of eQVzz/h, for the isotope's tabulated quadrupole moment Q (Stone, IAEA, INDC(NDS)-0833, 2021). A site's number counts its element's sites in the structure's order.", "Any hyperfine field from the 4f moments of Pm and Dy is left out.", "The remaining notes are on the crystal's structure and ground state.", "Pm and Dy are calculated as trivalent, with their 4f electrons held in the core, so those moments and levels are left out. Their PAW files are pslibrary's, regenerated with an added f projector that was set by agreement with VASP.", "The gap in r²SCAN+rVV10 is usually too narrow, but the 4f levels that are left out, above all Pr's and Tb's, can really lie inside a wide gap, and make the real one narrower still."], "values": {"sites": {"Rb1": {"Vzz_1e21_V_per_m2": -4.87, "asymmetry": 0.06, "Vzz_axis": "at 45° to its shortest bond (to Se)", "isotope": "87Rb", "quadrupole_coupling_size_MHz": 15.7, "highest_NQR_line_MHz": 7.87}, "Rb2": {"Vzz_1e21_V_per_m2": -5.33, "asymmetry": 0.07, "Vzz_axis": "at 44° to its shortest bond (to Se)", "isotope": "87Rb", "quadrupole_coupling_size_MHz": 17.2, "highest_NQR_line_MHz": 8.61}, "Pm": {"Vzz_1e21_V_per_m2": null}, "Dy": {"Vzz_1e21_V_per_m2": null}, "Se1": {"Vzz_1e21_V_per_m2": 1.31, "asymmetry": 0.66}, "Se2": {"Vzz_1e21_V_per_m2": -1.39, "asymmetry": 0.73}}}, "structure": {"cell": {"a": 7.356, "b": 4.246, "c": 8.275, "beta": 107.22}, "sites": [["Rb", "1a", 0, 0, 0], ["Rb", "1e", 0.5, 0.5, 0], ["Pm", "1f", 0, 0.5, 0.5], ["Dy", "1g", 0.5, 0, 0.5], ["Se", "2m", 0.2399, 0, 0.7011], ["Se", "2n", 0.2731, 0.5, 0.3016]], "relaxed_in": "r²SCAN+rVV10", "starting_structure": "a calculated one from the Alexandria database"}, "ground_state": {"method": "r²SCAN+rVV10", "program": "our DFT code", "energy_above_hull_meV_per_atom": 3, "magnetic_order_without_4f_moments": "none"}, "notes_on_the_results": {"notes": ["In 10²¹ V/m², Vzz comes out as +3.23 (asymmetry 0.34) at Pm and +2.54 (asymmetry 0.21) at Dy. That isn't given as a value, since the 4f electrons are frozen as a round shell, which leaves out their own gradient."]}, "run_times": {"this_property": ["Our DFT code, r²SCAN+rVV10 single point with electric field gradients (8 atoms, 168 k-points): 36 s on 4 vCPUs (Intel Xeon)."]}}